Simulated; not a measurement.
{"formula": "HfZr3Sb2", "space_group": "P-4m2", "property": "Mössbauer parameters", "of": {"nucleus": "121Sb"}, "method": {"name": "r²SCAN", "program": "dft", "known_error": "In our tests its isomer shifts missed 16 measured ones by 0.5 mm/s on average, and its quadrupole couplings missed 83 measured ones of various elements, three of them Sb's, by 10% in the median."}, "notes": ["The parameters are for atoms at rest. Velocities are for the γ ray of 37.13 keV. The coupling is eQVzz, for the ground level's tabulated quadrupole moment Q of −543 mb (Stone, IAEA, INDC(NDS)-0833, 2021).", "The isomer shift is against InSb, from the density at the nucleus by a straight line that is fitted to the measured shifts of 16 sites. In our tests that line put InSb itself at +0.47 mm/s, and not at zero. How well it ranks similar crystals hasn't been tested.", "Spin–orbit coupling is left out, which can move the gradients at and beside Hf and Sb. In our tests it moved some heavy elements' by next to nothing, and Bi's in Bi₂Se₃ by over half."], "structure": {"cell": {"a": 4.086, "c": 8.079}, "sites": [["Hf", "1a", 0, 0, 0], ["Zr", "1b", 0.5, 0.5, 0], ["Zr", "2g", 0, 0.5, 0.3649], ["Sb", "2g", 0, 0.5, 0.7293]], "relaxed_in": "r²SCAN", "starting_structure": "a calculated one from the Alexandria database"}, "values": {"sites": {"Sb": {"isomer_shift_mm_per_s": 2.48, "quadrupole_coupling_mm_per_s": 0.92, "Vzz_1e21_V_per_m2": -2.11, "asymmetry": 0.76, "Vzz_axis": "along c (towards a neighbouring Zr)"}}}, "ground_state": {"method": "r²SCAN", "program": "dft", "energy_above_hull_meV_per_atom": 14, "magnetic_order": "none"}, "notes_on_the_results": {"notes": ["By Löwdin's projections, Sb's valence shell holds 1.45 s and 3.74 p electrons, of which the p orbital along the axis of Vzz holds 1.26 electrons, and the two across it 1.24 each on average. These counts move charge from anions to cations, so they compare only between sites with like neighbours, and to about 0.03 electron. In our tests an imbalance of under 0.2 electron followed the gradient poorly. In a few test crystals an s electron was worth about −19 mm/s of shift, and a p electron +1."]}, "run_times": {"this_property": ["r²SCAN single point with electric field gradients (6 atoms, 2,744 k-points): 15 s on 16 vCPUs (AMD EPYC).", "r²SCAN single point with electric field gradients (6 atoms, 1,352 k-points): 35 s on 4 vCPUs (AMD EPYC).", "r²SCAN single point (6 atoms, 648 k-points): 26 s on 4 vCPUs (AMD EPYC).", "Together these used 8.1 vCPU-minutes."]}}